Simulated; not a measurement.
{"formula": "Sc3TiCo4", "space_group": "P4/mmm", "property": "relaxed structure and formation energy", "method": {"name": "r²SCAN", "program": "dft", "known_error": "On magnetic metals in our tests, it missed measured formation enthalpies by 0.08 eV per atom and volumes by 2% on average. Its competing phases and elements may have used any of our builds. Put on one zero, their energies agreed within 0.13 meV per atom in nine of ten, but about one magnetic run in fifty ended in another state."}, "notes": ["A learned potential took the relaxation's first steps, and DFT finished it. No distortion of lower symmetry was looked for, except any that an order of spins or orbitals brings, so the crystal may be unstable against one.", "The hull is built from a list of measured and predicted phases of these elements, in the same method. Most of those were relaxed by a learned potential and then loosely by DFT, which in a few left the potential's cell as it was.", "In our tests the cohesive energies of 22 transition metals missed by 0.4 eV per atom on average, and a compound carries its elements' errors in proportion.", "The states at the Fermi level are averaged over about 0.1 eV.", "A label such as Sc1 counts that element's sites, in the structure's order.", "The formation energy is relative to hcp Sc (ferromagnetic in r²SCAN, unlike the real metal; the moments lower that metal by about 40 meV per Sc atom), ω-Ti (lower in r²SCAN than its usual form) and ferromagnetic fcc Co (lower in r²SCAN than its usual form).", "Our list of phases has no other structure of this formula, so none was compared.", "r²SCAN puts the magnetic metals Cr, Fe and Co too low in energy beside many of their compounds, so one that has been made can seem unstable, most of all where that element is among its competing phases. In our tests, the formation energies of CoSb, Co₂P, Zr₂Co, HfCo₂, FeGe, FeSi and Cr₃Si lay about 0.1 to 0.2 eV per atom above measured ones, but those of Pt's alloys with Cr or Fe (CrPt₃, FePt, FePt₃ and Fe₃Pt) lay about as far below.", "r²SCAN can give a metal moments that are too large, or that the real one lacks, and can choose the wrong order."], "structure": {"cell": {"a": 3.09, "c": 12.489}, "sites": [["Sc", "1a", 0, 0, 0], ["Sc", "2g", 0, 0, 0.2527], ["Ti", "1b", 0, 0, 0.5], ["Co", "2h", 0.5, 0.5, 0.1285], ["Co", "2h", 0.5, 0.5, 0.389]], "relaxed_in": "r²SCAN", "before_relaxation": {"source": "a calculated one from the Alexandria database", "space_group": "P4/mmm", "cell": {"a": 3.079, "c": 12.431}, "sites": [["Sc", "1a", 0, 0, 0], ["Sc", "2g", 0, 0, 0.252], ["Ti", "1b", 0, 0, 0.5], ["Co", "2h", 0.5, 0.5, 0.1285], ["Co", "2h", 0.5, 0.5, 0.3895]]}}, "values": {"formation_energy_eV_per_atom": -0.333, "energy_above_hull_meV_per_atom": 3, "cohesive_energy_eV_per_atom": 4.79, "band_gap_eV": 0.0, "states_at_fermi_level_per_eV_per_atom": 0.36, "unenhanced_sommerfeld_coefficient_mJ_per_K2_per_mol_of_atoms": 0.85, "density_g_per_cm3": 5.83, "volume_Å3_per_atom": 14.91, "magnetic_order": "ferrimagnetic", "kind_of_order_is_decided_in_this_method": true, "net_moment_μB_per_formula_unit": 1.46, "dimensions_of_bonding": 3, "is_polar": false, "nearest_neighbours_Å": {"Ti–Co": 2.59, "Sc–Co": 2.68}, "neighbours": {"Sc1": "8 Co at 2.71 Å and 6 Sc (4 at 3.09 and 2 at 3.16 Å)", "Sc2": "8 Co (4 at 2.68 and 4 at 2.77 Å), 1 Ti at 3.09 Å and 5 Sc (4 at 3.09 and 1 at 3.16 Å)", "Ti": "8 Co at 2.59 Å, 2 Sc at 3.09 Å and 4 Ti at 3.09 Å", "Co1": "8 Sc (4 at 2.68 and 4 at 2.71 Å) and 4 Co at 3.09 Å", "Co2": "4 Ti at 2.59 Å, 4 Sc at 2.77 Å and 5 Co (1 at 2.77 and 4 at 3.09 Å)"}, "lowest_mixture_of_other_formulas": [{"formula": "ScCo", "space_group": "Pm-3m", "share_of_atoms": 0.5, "formation_energy_eV_per_atom": -0.295, "structure_is_from": "the Materials Project"}, {"formula": "ScTiCo2", "space_group": "P4/mmm", "share_of_atoms": 0.5, "formation_energy_eV_per_atom": -0.377, "structure_is_from": "OQMD"}], "energy_above_that_mixture_meV_per_atom": 3}, "notes_on_the_results": {"notes": ["The relaxed crystal is itself among the listed phases, one from Alexandria."]}, "run_times": {"relaxation_and_ground_state": ["The learned potential PET-OMat, first guess at the structure, which DFT may not use (8 atoms): 11 s on 4 vCPUs (AMD EPYC).", "r²SCAN single point, 3 runs (spin-polarised): from 19 s (8 atoms, 72 k-points) to 6.5 min (16 atoms, 200 k-points, light settings) on 4 vCPUs (AMD EPYC), summing to 8.8 min.", "r²SCAN single point (16 atoms, 200 k-points, spin-polarised, light settings): 34 s on 16 vCPUs (AMD EPYC).", "r²SCAN relaxation, 3 runs (8 atoms, spin-polarised): from 11 s (288 k-points, 5 steps) to 17 s (726 k-points, 4 steps) on 16 vCPUs (AMD EPYC), summing to 41 s.", "r²SCAN single point, 21 runs: from 12 s (8 atoms, 392 k-points, light settings) to 76 s (16 atoms, 196 k-points, spin-polarised, light settings) on 4 vCPUs (AMD EPYC), summing to 9.4 min.", "r²SCAN single point, 11 runs (16 atoms, spin-polarised, light settings): from 14 s to 33 s (both of those: 196 k-points) on 16 vCPUs (AMD EPYC), summing to 3.9 min.", "r²SCAN single point with band energies (8 atoms, 726 k-points, bands at 198 k-points, spin-polarised): 12 s on 16 vCPUs (AMD EPYC).", "Together these used 2.6 vCPU-hours."]}}